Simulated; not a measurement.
{"formula": "Ti3AlC2", "space_group": "P6_3/mmc", "property": "the elastic constants, and the bulk, shear and Young's moduli", "method": {"name": "small strains, starting from the crystal as relaxed in PBE", "program": "our DFT code", "run_in": "PBE", "as_run": ["Our DFT code strained the relaxed crystal, in PBE."], "in_general": "The cell is strained slightly along each independent direction, its atoms are relaxed, and the elastic constants are read from the stresses, in the ground state's own method and magnetic order. The moduli are Hill's means for a dense polycrystal at 0 K. They say how a perfect crystal gives at first, and nothing of when it yields or breaks. Our DFT code, VASP or ABINIT gives the forces and stresses, and our own scripts fit the constants to them. Outside our DFT code they also relax the atoms, and they correct VASP's stress for its cutoff."}, "notes": ["Our DFT code strained the relaxed crystal, in PBE."], "structure": {"cell": {"a": 3.079, "c": 18.66}, "sites": [["Ti", "2a", 0, 0, 0], ["Ti", "4f", "1/3", "2/3", 0.1269], ["Al", "2b", 0, 0, 0.25], ["C", "4f", "1/3", "2/3", 0.5694]], "relaxed_in": "PBE", "starting_structure": "a calculated one from the Materials Project"}, "values": {"bulk_modulus_in_GPa": 158, "shear_modulus_in_GPa": 128, "Young's_modulus_in_GPa": 302}, "notes_on_the_results": {"notes": ["Elastic constants in GPa (atoms relaxed under strains of about 2%, x along a and y in the plane of a and b): C₁₁ = 355, C₁₂ = 76.3, C₁₃ = 68.4, C₃₃ = 295, C₄₄ = 119.", "A polycrystal, by Hill's mean: bulk modulus 158 GPa, shear modulus 128 GPa, Young's modulus 302 GPa, Poisson's ratio 0.18."]}, "run_times": {"this_calculation": ["Our DFT code, PBE relaxation in a fixed cell for the elastic constants, 4 runs (12 atoms, 1,936 k-points): from 16 s to 1.8 min (both of those: 5 steps) on 16 vCPUs, summing to 3.3 min."]}}